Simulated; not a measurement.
{"formula": "La6Mg3N", "space_group": "R-3m", "property": "magnetic ground state among collinear orders", "method": {"name": "r²SCAN", "program": "dft", "known_error": "On metals with no moment on V to Ni or in an f shell in our tests, it told rightly whether a magnet has a net moment or is an antiferromagnet in 4 of 7, gave moments to 7 of 18 that have no magnetic order, and made weak magnets' moments several times too large. Its competing phases and elements may have used any of our builds. Put on one zero, their energies agreed within 0.13 meV per atom in nine of ten, but about one magnetic run in fifty ended in another state."}, "notes": ["The moments are spins alone, and a site's is that within a sphere whose radius is about 0.4 of its atom's shortest bond.", "A label such as La1 counts that element's sites, in the structure's order.", "The polarisation is averaged over about 0.1 eV."], "caution": "Some of these results are doubtful; see the notes after them.", "values": {"magnetic_order": "ferromagnetic", "kind_of_order_is_decided_in_this_method": false, "net_moment_μB_per_formula_unit": 2.34, "magnetisation_T": 0.09, "site_moments_μB": {"La1": 0.1, "La2": 0.1, "N1": 0.06}, "spin_polarisation_at_fermi_level_percent": 8, "list_of_orders": [{"order": "parallel spins", "energy_meV_per_magnetic_atom": 0}, {"order": "no moments", "energy_meV_per_magnetic_atom": 15.1}]}, "structure": {"cell": {"a": 10.965, "c": 17.445}, "sites": [["La", "18h", 0.1067, 0.8933, 0.4137], ["La", "18h", 0.1104, 0.8896, 0.082], ["Mg", "18h", 0.1073, 0.8927, 0.7521], ["N", "3a", 0, 0, 0], ["N", "3b", 0, 0, 0.5]], "relaxed_in": "r²SCAN", "starting_structure": "a calculated one from the Alexandria database"}, "ground_state": {"method": "r²SCAN", "program": "dft", "energy_above_hull_meV_per_atom": 93}, "notes_on_the_results": {"notes": ["By their coarse meshes of k-points, the list's energies can be several meV off.", "The magnetic order is undecided, since a rougher run with opposed spins, which are slight within the atomic spheres, ended near or below parallel spins and wasn't followed up. The values are for the lowest of the other states. The pairs that N bridges at over 140° are La–N–La at 5.05 Å (180°) and 5.07 Å (180°). DFT often gives a metal weak moments that the real one lacks, so this one's may not be real.", "No state is clearly lower than this one, of those found from eight collinear starts. The list's distances and energies, per La, are from rougher runs with fewer k-points, on the structure relaxed from parallel spins. With the two compared states relaxed and with the full k-points, the best other state lies 13.5 meV per La higher. Most of the moment lies outside the spheres of the atoms that count as magnetic, so these energies aren't couplings between those atoms' spins. One rougher run, whose opposed spins are slight within the atomic spheres, ended 2.7 meV per La above parallel spins, and isn't counted among the other states. So parallel spins may lead by less or not at all."]}}